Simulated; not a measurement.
{"formula": "Na2TlTiBr6", "space_group": "P1", "property": "relaxed structure and formation energy", "method": {"name": "r²SCAN+U+rVV10 (U = 1.4 eV on Ti)", "program": "our DFT code", "known_error": "On oxides and halides with a U in our tests, it missed measured formation enthalpies by 0.03 eV per atom and volumes by 2% on average. Its competing phases and elements may have used any of our builds. Put on one zero, their energies agreed within 0.13 meV per atom in nine of ten, but about one magnetic run in fifty ended in another state."}, "notes": ["A learned potential took the relaxation's first steps, and DFT finished it. No distortion of lower symmetry was looked for, except any that an order of spins or orbitals brings, so the crystal may be unstable against one.", "The values with spin–orbit coupling rest on a further run, with no atom moved and the spins started along c. All the others leave it out. In our tests on six compounds, our DFT code and VASP differed by 0.01 eV per atom on average in the coupling's effect on the formation energy.", "The hull is built from a list of measured and predicted phases of these elements, in the same method. Most of those were relaxed by a learned potential and then loosely by DFT, which in a few left the potential's cell as it was.", "The energies of the metals with a U, and of O₂, F₂ and Cl₂, each have a shift that is fitted to measured formation enthalpies.", "A label such as Na1 counts that element's sites, in the structure's order.", "The formation energy is relative to bcc Na, hcp Tl, Ti's fitted energy and solid Br₂.", "Our list of phases has no other structure of this formula, so none was compared.", "In our tests on five chlorides and bromides, the gap in r²SCAN with a U was up to 1.5 eV too narrow.", "r²SCAN+U+rVV10 can choose the wrong magnetic order, or give one to a crystal that really has none.", "A U can give moments to a compound with one d electron that really has none, as it does the metal SrVO₃, and VO₂, whose ions really pair.", "With a U, an order of the d orbitals can distort a crystal far more than it really does."], "caution": "Some of these results are doubtful; see the notes after them.", "structure": {"cell": {"a": 7.206, "b": 7.262, "c": 7.841, "alpha": 90.39, "beta": 117.07, "gamma": 119.55}, "sites": [["Na", "1a", 0, 0, 0], ["Na", "1a", 0.0436, 0.526, 0.5633], ["Tl", "1a", 0.4152, 0.707, 0.1254], ["Ti", "1a", 0.383, 0.1916, 0.5704], ["Br", "1a", 0.1784, 0.3721, 0.3289], ["Br", "1a", 0.2243, 0.262, 0.7877], ["Br", "1a", 0.5264, 0.1553, 0.3291], ["Br", "1a", 0.5277, 0.97, 0.789], ["Br", "1a", 0.8227, 0.5664, 0.7864], ["Br", "1a", 0.9579, 0.8083, 0.3286]], "relaxed_in": "r²SCAN+U+rVV10 (U = 1.4 eV on Ti)", "before_relaxation": {"source": "a calculated one from the Alexandria database", "space_group": "R3", "cell": {"a": 7.426, "c": 20.319}, "sites": [["Na", "3a", 0, 0, 0], ["Na", "3a", 0, 0, 0.4818], ["Tl", "3a", 0, 0, 0.1909], ["Ti", "3a", 0, 0, 0.6745], ["Br", "9b", 0.0012, 0.2937, 0.7446], ["Br", "9b", 0.0282, 0.7356, 0.5951]]}}, "values": {"formation_energy_eV_per_atom": -1.442, "energy_above_hull_meV_per_atom": 42, "band_gap_eV": 1.57, "gap_is_direct": false, "least_direct_gap_eV": 1.69, "density_g_per_cm3": 4.26, "volume_Å3_per_atom": 30.33, "magnetic_order": "ferromagnetic", "kind_of_order_is_decided_in_this_method": false, "net_moment_μB_per_formula_unit": 1.0, "formation_energy_with_spin_orbit_eV_per_atom": -1.422, "band_gap_with_spin_orbit_eV": 1.55, "dimensions_of_bonding": 3, "is_polar": true, "nearest_neighbours_Å": {"Ti–Br": 2.58, "Na–Br": 2.87, "Tl–Br": 3.13}, "neighbours": {"Na1": "6 Br at 2.89 to 3.02 Å [NaBr₆ octahedron, angles 72 to 101°]", "Na2": "6 Br at 2.87 to 2.98 Å [NaBr₆ octahedron, angles 76 to 97°]", "Tl": "6 Br at 3.13 to 3.43 Å [TlBr₆ octahedron, angles 81 to 104°]", "Ti": "6 Br at 2.58 to 2.64 Å [TiBr₆ octahedron, angles 86 to 96°]", "Br1, Br2, Br3, Br4, Br5 and Br6": "1 Ti at 2.58 to 2.64 Å, 2 Na at 2.87 to 3.02 Å and 1 Tl at 3.13 to 3.43 Å"}, "shortest_distances_of_other_pairs_Å": {"Na–Tl": 3.75, "Na–Ti": 3.8}, "lowest_mixture_of_other_formulas": [{"formula": "NaBr", "space_group": "Fm-3m", "share_of_atoms": 0.4, "formation_energy_eV_per_atom": -1.8, "structure_is_from": "the Materials Project"}, {"formula": "TiBr3", "space_group": "P-1", "share_of_atoms": 0.4, "formation_energy_eV_per_atom": -1.432, "structure_is_from": "the Materials Project"}, {"formula": "TlBr", "space_group": "Pm-3m", "share_of_atoms": 0.2, "formation_energy_eV_per_atom": -0.954, "structure_is_from": "the Materials Project"}], "energy_above_that_mixture_meV_per_atom": 42}, "notes_on_the_results": {"notes": ["The crystal's relaxation began in space group R3 with 10 atoms in the primitive cell, and didn't keep that symmetry.", "Through its 6 Br, Na1 shares a face with 1 Ti, edges with 3 Tl, and corners with 6 Na (Na–Br–Na 120 to 146°) and 3 Ti. Through its 6 Br, Na2 shares a face with 1 Tl, edges with 3 Ti, and corners with 6 Na (Na–Br–Na 120 to 146°) and 3 Tl. Through its 6 Br, Tl shares a face with 1 Na, edges with 3 Na, and corners with 3 Na and 6 Ti. Through its 6 Br, Ti shares a face with 1 Na, edges with 3 Na, and corners with 3 Na and 6 Tl.", "The magnetic order is undecided, since the lowest states are too close to rank with confidence. The spins lie 7.2 Å or more apart and hardly couple, so they would be paramagnetic at all but the lowest temperatures.", "The gap depends on the order: in r²SCAN+U+rVV10 and on the same k-points, another state, with opposed spins and no net moment, has a gap that is 0.16 eV wider.", "Occupations of the d shells' natural orbitals, out of 1 for each spin, with U = 1.4 eV on Ti: Ti, majority 0.99, 0.29, 0.25, 0.10 × 2 and minority 0.24, 0.23, 0.08 × 2, 0.06.", "The electrons with a U may settle in several states, and this is the lowest that a search found in this cell. The orbitals with a U have less symmetry than the starting structure, and the atoms were free to follow.", "The band gap is indirect, from the zone-boundary point k = (0.5, 0, 0) to the zone-boundary point k = (0.5, −0.5, 0). Both edges of the gap belong to the majority spin. The least direct gap within one spin lies at the zone-boundary point k = (0.5, 0, 0). Here k is in the reciprocal axes of the conventional cell."]}, "run_times": {"relaxation_and_ground_state": ["The learned potential PET-MAD, first guess at the structure, which DFT may not use (10 atoms): 9 s on 4 vCPUs (Intel Xeon).", "Our DFT code, r²SCAN+U+rVV10 single point, 5 runs (10 atoms): from 40 s (3×3×3 k-mesh, spin-polarised, light settings) to 74 s (48 k-points, light settings) on 4 vCPUs (Intel Xeon), summing to 4.7 min.", "Our DFT code, r²SCAN+U+rVV10 single point, 15 runs (spin-polarised): from 8 s (10 atoms, 48 k-points, light settings) to 43 s (40 atoms, 12 k-points, light settings) on 16 vCPUs, summing to 5.6 min.", "Our DFT code, r²SCAN+U+rVV10 search for the lowest filling of the orbitals, 3 runs (10 atoms, spin-polarised, light settings): from 53 s (12 k-points) to 8.1 min (2×2×2 k-mesh) on 4 vCPUs (Intel Xeon), summing to 16 min.", "Our DFT code, r²SCAN+U+rVV10 relaxation, 6 runs (spin-polarised): from 36 s (10 atoms, 48 k-points, 2 steps) to 75 s (10 atoms, 5×5×5 k-mesh, 2 steps) on 16 vCPUs (Intel Xeon), summing to 5.5 min.", "Our DFT code, r²SCAN+U+rVV10 single point with band energies, 4 runs (10 atoms, spin-polarised): from 13 s (3×3×3 k-mesh, bands at 17 k-points) to 48 s (144 k-points, bands at 156 k-points) on 16 vCPUs (Intel Xeon), summing to 2.3 min.", "Our DFT code, r²SCAN+U+rVV10+SOC single point with band energies (10 atoms, 3×3×3 k-mesh, bands at 17 k-points): 30 s on 16 vCPUs (Intel Xeon).", "Together these used 5.1 vCPU-hours."]}}